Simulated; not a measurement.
{"film": "amorphous silicon oxycarbide with 9% C and no H", "guest": "Ba", "charge": "+2", "method": "Plane-wave PAW DFT in our DFT code, at Γ, in fixed periodic cells with one added atom of the guest. Many starts were proposed by a learned potential, and r²SCAN found every structure here, with a cutoff of 330 eV, coarse grids and a held total spin. Energies are single points at those structures, with a free spin and the program's search for lower electronic states, in r²SCAN, r²SCAN+rVV10 and PBEsol at 570 eV, and in HSE06 and DD-PBE0 at 510 eV. (The cutoffs are smooth, and the program's warnings quote their upper ends, 10% higher.) Another method may prefer another site, spin or path than r²SCAN's. DD-PBE0 is PBE0 with 1/ε∞ of exact exchange, here 0.39. A full shell with a wide gap was tested for a magnetic state only in r²SCAN. There is no spin–orbit coupling, and no thermal or zero-point term. A cell's highest filled and lowest empty Kohn–Sham levels are given where they lie at the guest, shifted for its images, which can put them outside the gap.", "cells": "The film is modelled by 5 periodic cells, with no surface, which were chosen from 12 for a low energy and a wide gap. Each was built from chosen groups, with no dangling bond, by Wooten, Winer and Weaire's bond switching on our own rough springs, at a chosen 2.3 g/cm³, so its chemistry is assumed, and a deposited film has more defects. The learned potential PET-MAD-S 1.6 then relaxed each, with or without a brief anneal, and kept whichever of 50 or more local disturbances lowered it, and r²SCAN+rVV10 relaxed it to zero stress. This record uses 3 of them.", "check_against_measurements": "This film and charge haven't been checked. In the method's main check, which it missed, singly charged ions' barriers in SiO₂ and As₂Se₃ were about a quarter too low. Six looser comparisons were from 56% too low to 31% too high, and four disputed or doubtful measurements were missed by factors of 2 to 9.", "known_errors": "Cells' barriers scatter by a median 21% of their mean. A missed chain leaves a barrier too high, and a missed site too low. Searched twice as hard from another seed, 11 barriers under 2.8 eV moved by a mean of 7% (37% at worst). Higher ones are usually too high: 11 moved by a mean of 12% (39% at worst), mostly downwards. The RPA, at r²SCAN's structures, differed from 113 full shells' barriers by a mean of 4%, and VASP's r²SCAN from 14 barriers by 1%. In cells four times as large, 9 barriers at charge +1 moved by a mean of 1.4%, and 3 other saddles weren't found again. Real films have rarer and deeper traps, and other defects, than a few small cells do.", "film_alone": {"atoms_in_a_cell": {"Si": 42, "C": 10, "O": 64}, "density_g_per_cm3": 2.38, "r²SCAN_permittivity_at_Γ_as_a_median_of_three_cells": {"static": 4.67, "optical": 2.57}, "gap_at_Γ_eV": {"r²SCAN": 5.34, "r²SCAN+rVV10": 5.29, "PBEsol": 4.69, "HSE06": 6.15, "DD-PBE0": 8.11}}, "definitions": "A cell's barrier is the highest top on the lowest chain of hops found that takes the guest from its lowest site to a site at least 10 Å away, and counts from the lowest site. The search, in r²SCAN, pulled the guest from the low sites in many directions, ran elastic bands between some of them, converged the saddles that mattered, and relaxed to both sides of each. The other methods were run only at the first site and r²SCAN's one or two highest tops, so they can miss their own highest. It's that atom's own barrier, with no field and no other defect. The charge is the whole cell's, and the barrier has no correction for its images. The film's strain energy is that of its atoms as they stand, with the guest taken away, over the untouched film. Its lasting change compares the last site with the first, each emptied and relaxed. Two of the film's atoms count as bonded up to 0.33 Å over their covalent radii's sum, unless both are Si, Ge, B or P and they share two or more N, O or C neighbours. A bond is listed as broken or made only if their distance also changes by over 0.5 Å, and a metal's contacts with metals, Si or Ge aren't listed.", "this_charge's_mean_energy_over_the_stablest_at_mid-gap_eV": {"r²SCAN": 0.0, "HSE06": 0.0}, "mean_barrier_eV": {"r²SCAN": 1.02, "r²SCAN+rVV10": 1.07, "PBEsol": 1.05, "HSE06": 0.96, "DD-PBE0": 1.0}, "methods_spread_percent_of_r²SCAN's": 11, "methods_agree_on_the_cells'_order": true, "rates": {"about": "log₁₀ of the rate a second of such a move, from each method's mean barrier, with an assumed prefactor of 10¹³ a second, no field, and the film and the charge unchanged. An error of 0.2 eV is 1.5 powers of ten at 400 °C.", "100 °C": {"r²SCAN": -0.8, "r²SCAN+rVV10": -1.5, "PBEsol": -1.2, "HSE06": 0.0, "DD-PBE0": -0.5, "r²SCAN's_slowest_and_fastest_cells": [-3.1, 0.7]}, "400 °C": {"r²SCAN": 5.4, "r²SCAN+rVV10": 5.0, "PBEsol": 5.1, "HSE06": 5.8, "DD-PBE0": 5.5, "r²SCAN's_slowest_and_fastest_cells": [4.1, 6.2]}}, "by_cell": {"cell 1": {"search": "117 pulls and 4 bands met 15 sites and 11 converged saddles, in 2,511 force calls, until nothing was left to try.", "barrier_eV": {"r²SCAN": 0.95, "r²SCAN+rVV10": 0.99, "PBEsol": 0.96, "HSE06": 0.93, "DD-PBE0": 1.0}, "r²SCAN": {"lowest_site": {"film's_bonds_changed": "none", "neighbours_Å": "O 2.68, O 2.72, O 2.82, O 2.97, O 2.97, O 3.06, O 3.08, O 3.16", "guest's_Bader_charge_e": 1.75, "cell's_moment_μB": 0, "film's_strain_energy_eV": 0.89, "atoms_within_3.6_Å_of_the_guest_xyz": "O 2.39 -1.21 0.08; O 1.21 1.16 -2.15; O -1.74 -1.89 -1.16; O 0.05 2.86 -0.79; O -2.45 0.49 -1.62; O 0.01 2.47 1.81; O -2.92 -0.72 0.64; O 2.87 1.28 0.36; Si -3.03 -0.91 -0.98; Si -0.69 3.30 0.58; O -2.14 2.66 0.54; Si 3.51 -0.17 0.66"}, "highest_top": {"distance_from_the_lowest_site_Å": 9.4, "film's_bonds_changed_since_then": "none", "neighbours_Å": "O 2.71, O 2.80, O 2.95, O 3.28, O 3.29", "guest's_Bader_charge_e": 1.8, "cell's_moment_μB": 0, "lowest_empty_level": {"over_the_film's_valence_edge_eV": 3.68, "share_on_the_guest": 0.39}, "film's_strain_energy_eV": 0.8, "atoms_within_3.6_Å_of_the_guest_xyz": "O -1.23 1.93 1.45; O 0.63 -2.53 -1.02; O -1.40 1.93 -1.74; O -1.97 -1.88 1.82; O 2.20 -0.74 -2.33; O 0.91 1.83 2.78; O 0.85 3.33 0.66; Si 0.01 2.92 1.98"}, "hops": [{"top_eV": 0.53, "neighbours_at_the_top_Å": "O 2.63, O 2.67, O 2.82, O 3.18", "next_site_eV": 0.36, "neighbours_there_Å": "O 2.76, O 2.77, O 2.83, O 2.93, O 2.99, O 3.03", "guest_moves_Å": 2.4, "film's_largest_move_Å": 0.2}, {"top_eV": 0.92, "neighbours_at_the_top_Å": "O 2.79, O 2.79, O 2.89, O 3.38", "next_site_eV": 0.34, "neighbours_there_Å": "O 2.73, O 2.76, O 2.79, O 2.80, O 3.06, O 3.10, O 3.23", "guest_moves_Å": 5.4, "film's_largest_move_Å": 0.3, "lesser_sites_passed": 1}, {"top_eV": 0.95, "neighbours_at_the_top_Å": "O 2.71, O 2.80, O 2.95, O 3.28, O 3.29", "next_site_eV": 0.51, "neighbours_there_Å": "O 2.66, O 2.76, O 2.77, O 2.92, O 3.04, O 3.19", "guest_moves_Å": 3.9, "film's_largest_move_Å": 0.2, "lesser_sites_passed": 1}], "film's_bonds_changed_at_the_end": "none", "lasting_change_in_the_film_eV": 0.0}}, "cell 2": {"search": "220 pulls and 2 bands met 28 sites and 12 converged saddles, in 4,574 force calls, of which the last 3,719 gained little or nothing.", "barrier_eV": {"r²SCAN": 0.91, "r²SCAN+rVV10": 0.97, "PBEsol": 0.99, "HSE06": 0.84, "DD-PBE0": 0.85}, "r²SCAN": {"lowest_site": {"film's_bonds_changed": {"made": {"Si–O": 1}}, "neighbours_Å": "O 2.62, O 2.80, O 2.85, O 3.00, O 3.18, O 3.25, O 3.28", "guest's_Bader_charge_e": 1.78, "cell's_moment_μB": 0, "film's_strain_energy_eV": 1.16, "atoms_within_3.6_Å_of_the_guest_xyz": "O 1.96 0.79 1.55; O -2.05 -1.26 1.41; O -0.21 1.50 2.42; O 0.03 -2.68 1.34; O 2.34 -0.31 -2.13; O 2.67 1.69 -0.77; O 2.50 -2.07 0.52; Si 3.27 1.25 0.67"}, "highest_top": {"distance_from_the_lowest_site_Å": 6.8, "film's_bonds_changed_since_then": {"broken": {"Si–O": 1}}, "neighbours_Å": "O 2.67, O 2.70, O 3.22, O 3.38", "guest's_Bader_charge_e": 1.83, "cell's_moment_μB": 0, "lowest_empty_level": {"over_the_film's_valence_edge_eV": 3.19, "share_on_the_guest": 0.52}, "film's_strain_energy_eV": 0.8, "atoms_within_3.6_Å_of_the_guest_xyz": "O 0.41 1.96 1.76; O -1.94 -0.76 -1.71; O 2.40 0.35 2.12; O -1.90 1.05 2.59; O -0.16 0.15 -3.45; Si 2.06 1.96 2.06"}, "hops": [{"top_eV": 0.62, "neighbours_at_the_top_Å": "O 2.62, O 2.72, O 2.84, O 3.19", "next_site_eV": 0.45, "neighbours_there_Å": "O 2.67, O 2.79, O 2.89, O 3.13, O 3.22", "guest_moves_Å": 5.6, "film's_largest_move_Å": 0.6, "lesser_sites_passed": 1}, {"top_eV": 0.91, "neighbours_at_the_top_Å": "O 2.67, O 2.70, O 3.22, O 3.38", "next_site_eV": 0.46, "neighbours_there_Å": "O 2.70, O 2.86, O 2.86, O 2.93, O 3.14, O 3.41", "guest_moves_Å": 3.9, "film's_largest_move_Å": 0.2}, {"top_eV": 0.72, "neighbours_at_the_top_Å": "O 2.77, O 2.79, O 2.89, O 3.22", "next_site_eV": 0.48, "neighbours_there_Å": "O 2.76, O 2.82, O 2.84, O 2.88, O 2.90, O 2.99", "guest_moves_Å": 3.2, "film's_largest_move_Å": 0.2}, {"top_eV": 0.66, "neighbours_at_the_top_Å": "O 2.66, O 2.77, O 2.92, O 3.10", "next_site_eV": 0.6, "neighbours_there_Å": "O 2.79, O 2.87, O 2.95, O 3.05, O 3.13, O 3.33", "guest_moves_Å": 2.2, "film's_largest_move_Å": 0.2}], "film's_bonds_changed_at_the_end": {"broken": {"Si–O": 1}}, "lasting_change_in_the_film_eV": 0.0}}, "cell 3": {"search": "170 pulls and 5 bands met 17 sites and 6 converged saddles, in 2,625 force calls, until nothing was left to try.", "barrier_eV": {"r²SCAN": 1.19, "r²SCAN+rVV10": 1.25, "PBEsol": 1.2, "HSE06": 1.12, "DD-PBE0": 1.16}, "r²SCAN": {"lowest_site": {"film's_bonds_changed": "none", "neighbours_Å": "O 2.87, O 2.93, O 2.93, O 2.93, O 2.96, O 2.96, O 3.06, O 3.25, O 3.30, O 3.32", "guest's_Bader_charge_e": 1.77, "cell's_moment_μB": 0, "film's_strain_energy_eV": 0.87, "atoms_within_3.6_Å_of_the_guest_xyz": "O -2.38 -0.30 -1.57; O 2.10 -0.57 -1.95; O -0.45 1.54 -2.45; O 1.67 1.95 -1.41; O -1.12 -0.39 2.71; O 1.74 2.12 1.12; O -0.24 -1.28 -2.76; O -2.23 2.24 0.74; O 1.27 0.41 3.02; O 0.90 -1.98 2.52; Si 0.30 -0.80 3.47"}, "highest_top": {"distance_from_the_lowest_site_Å": 9.0, "film's_bonds_changed_since_then": "none", "neighbours_Å": "O 2.68, O 2.80, O 2.98, O 3.23, O 3.36", "guest's_Bader_charge_e": 1.81, "cell's_moment_μB": 0, "film's_strain_energy_eV": 0.85, "atoms_within_3.6_Å_of_the_guest_xyz": "O 2.04 0.23 1.72; O -0.81 -1.73 2.05; O -1.55 -2.55 -0.07; O 3.16 0.09 -0.68; O 1.62 2.93 0.34"}, "hops": [{"top_eV": 1.05, "neighbours_at_the_top_Å": "O 2.67, O 2.68, O 2.73, O 3.23", "next_site_eV": 0.81, "neighbours_there_Å": "O 2.67, O 2.69, O 2.71, O 2.88, O 2.94, O 3.00", "guest_moves_Å": 4.8, "film's_largest_move_Å": 0.2, "lesser_sites_passed": 1}, {"top_eV": 1.19, "neighbours_at_the_top_Å": "O 2.54, O 2.65, O 3.07, O 3.29, O 3.39", "next_site_eV": 1.0, "neighbours_there_Å": "O 2.74, O 2.82, O 2.88, O 2.92, O 2.98", "guest_moves_Å": 3.9, "film's_largest_move_Å": 0.2, "lesser_sites_passed": 1}, {"top_eV": 1.19, "neighbours_at_the_top_Å": "O 2.68, O 2.80, O 2.98, O 3.23, O 3.36", "next_site_eV": 0.94, "neighbours_there_Å": "O 2.75, O 2.84, O 2.88, O 2.89, O 2.92, O 2.94, O 3.03, O 3.18, O 3.21", "guest_moves_Å": 3.5, "film's_largest_move_Å": 0.2, "lesser_sites_passed": 1}], "film's_bonds_changed_at_the_end": "none", "lasting_change_in_the_film_eV": 0.0}}}, "run_times": ["further relaxations at one charge, in r²SCAN at the searches' cutoff, in our DFT code, 3 runs (117 atoms): 47 to 71 s each on one H100.", "a stretch of the search for hops, in r²SCAN at the searches' cutoff, in our DFT code, 3 runs (117 atoms): 277 to 501 s each on one H100.", "single points in r²SCAN, with the search for lower states, in our DFT code, 7 runs (116 to 117 atoms): 151 to 842 s each on 8 vCPUs (AMD EPYC 9755).", "single points in r²SCAN, then r²SCAN+rVV10, then PBEsol, with the search for lower states, in our DFT code, 9 runs (117 atoms): 86 to 135 s each on 8 vCPUs (AMD EPYC 9755).", "single points in HSE06, then DD-PBE0, with the search for lower states, in our DFT code, 9 runs (117 atoms): 15 to 21 s each on one H100.", "relaxations of the film with the guest taken out, in r²SCAN at the searches' cutoff, in our DFT code, 3 runs (116 atoms): 132 to 210 s each on 4 vCPUs (AMD EPYC 9755)."]}